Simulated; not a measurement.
{"formula": "Sr5Zn2Al", "space_group": "I4/mcm", "property": "electric field gradients and quadrupole couplings", "method": {"name": "r²SCAN", "program": "dft", "known_error": "In our tests on 74 crystals, none a known magnet or with a U, 83 quadrupole couplings lay typically 10% from the measured ones, but small ones can be far off, and in four salts with nearly degenerate d orbitals Fe's Mössbauer splittings were mostly 1.6 to 3 times too large."}, "notes": ["The gradients are for atoms at rest. Vzz is the tensor's principal value of largest size. A coupling is the size of eQVzz/h, for the isotope's tabulated quadrupole moment Q (Stone, IAEA, INDC(NDS)-0833, 2021). A site's number counts its element's sites in the structure's order.", "The gradients are those of the magnetic state, whose order, uneven filling of the orbitals or slight distortion can give a site a gradient or an asymmetry that the structure's symmetry forbids. Where it makes a site's atoms differ, the largest is given. An NQR line leaves out the hyperfine field of that order, which would split it."], "caution": "Some of these results are doubtful; see the notes after them.", "values": {"sites": {"Sr1": {"Vzz_1e21_V_per_m2": 2.46, "asymmetry": 0.0, "isotope": "87Sr", "quadrupole_coupling_size_MHz": 18.1, "highest_NQR_line_MHz": 3.02}, "Sr2": {"Vzz_1e21_V_per_m2": 3.6, "asymmetry": 0.24, "isotope": "87Sr", "quadrupole_coupling_size_MHz": 26.6, "highest_NQR_line_MHz": 4.41}, "Zn": {"Vzz_1e21_V_per_m2": -1.89, "asymmetry": 0.83, "isotope": "67Zn", "quadrupole_coupling_size_MHz": 5.59, "highest_NQR_line_MHz": 1.52}, "Al": {"Vzz_1e21_V_per_m2": 0.68, "asymmetry": 0.0, "Vzz_axis": "along c", "isotope": "27Al", "quadrupole_coupling_size_MHz": 2.42, "highest_NQR_line_MHz": 0.726}}}, "structure": {"cell": {"a": 8.281, "c": 16.996}, "sites": [["Sr", "4c", 0, 0, 0], ["Sr", "16l", 0.1806, 0.6806, 0.1468], ["Zn", "8h", 0.3963, 0.8963, 0], ["Al", "4a", 0, 0, 0.25]], "relaxed_in": "r²SCAN", "starting_structure": "a calculated one from the Alexandria database"}, "ground_state": {"method": "r²SCAN", "program": "dft", "energy_above_hull_meV_per_atom": 12, "magnetic_order": "ferromagnetic", "kind_of_order_is_decided_in_this_method": false}, "notes_on_the_results": {"notes": ["At Al, a coarser mesh of k-points changes the gradient by 7%.", "By Löwdin's projections, Al's p orbital along the axis of Vzz holds 0.89 electrons, and the two across it 0.93 each on average. These counts move charge from anions to cations, so they compare only between sites with like neighbours, and to about 0.03 electron. In our tests an imbalance of under 0.2 electron followed the gradient poorly.", "At Sr1, Sr2 and Zn, a coarser mesh of k-points may change the gradient by up to a quarter, or by 0.04 × 10²¹ V/m² where it is small.", "Where the asymmetry is near 1, Vzz's sign and axis say little.", "The remaining notes are on the crystal's structure and ground state.", "The magnetic order is undecided, since no order with opposed spins was tried. DFT often gives a metal weak moments that the real one lacks, so this one's may not be real."]}, "run_times": {"this_property": ["r²SCAN single point with electric field gradients, 2 runs (16 atoms, spin-polarised): 47 s (147 k-points) and 84 s (392 k-points) on 16 vCPUs (AMD EPYC).", "r²SCAN single point, 2 runs (16 atoms, 147 k-points, spin-polarised): 52 to 53 s each on 16 vCPUs (AMD EPYC).", "Together these used 63 vCPU-minutes."]}}